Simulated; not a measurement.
{"series": "Scattering at the faces of Ru (hcp), with about 4 Cl atoms on each nm², laid at random and annealed", "what_changes": "the face", "about": "These values are gathered from the members' own records, and the series may have further members that aren't given here. A pair of members is compared in the methods that have both. The methods disagree on it if two put it in opposite orders, each by more than any stated margin, and it's otherwise too close to tell if one is within that margin. Signs are counted likewise. A percentage is null where the mean size is within the margin. Agreement between methods doesn't show that they're right.", "quantities": [{"quantity": "drift_lost", "methods_and_checks": ["Plane-wave PAW DFT in the DFT code gave the probabilities with which the face reflects each Bloch state at the Fermi level of a half-infinite crystal into each other one. Boltzmann's equation then gave what that costs a current along the face, with the crystal's own band velocities and one mean free path for all states. Nothing is fitted. Structures were relaxed in r²SCAN (with rVV10 under a sheet), in cells about 1 nm wide, but for steps and ordered layers. A learned potential first relaxed any defects and roughness, and annealed or melted any cover that was laid at random, which may have ordered. All methods share those structures. Faces and their endings were chosen by their geometry, and not by their energies. drift_lost is 0 for a face that keeps every electron's velocity along it, and 1 for a diffuse one, and it passes 1 where electrons are turned back. One minus it is the specularity that gives a thick film the same resistivity under Fuchs' boundary condition on this crystal's own Fermi surface. That isn't the one that the free-electron formula would fit, nor the share that keeps its wavevector. The added resistivity times the thickness is for one such face on a film that is much thicker than the mean free path, and doesn't depend on that path. Both are means over the current's directions in the face, unless one is named. A point defect's cross-section is the rise in drift_lost over the flat bare face's, times the area for each defect. The atoms are frozen. Left out are roughness on scales beyond the cell, any conduction by surface states or by a covering layer itself, collisions while an electron lingers at the face, and a thin film's own quantised bands. This method missed its lab check. The main method differed from 14 measured rises in resistivity of thin single-crystal films, of 6 elemental metals, by a factor of 1.8 on average (all too low), with a guessed roughness or cover and the other face diffuse. In the one magnet it was over fourfold too low. It differed from 12 measured effects of covering or roughening a face by a factor of 2.0 on average, and on differences between one metal's covers did hardly better than predicting none. Nearly all of those measurements are from one laboratory. No compound has a firm check. Earlier calculations of scattering at faces missed too. For adsorbates in eight small cells, a cutoff of 570 eV, a thicker slab and a denser self-consistent mesh each moved drift_lost by at most 1.5%, four times the summed k-points by at most 3% (but one bare face's by 7%), and a deeper and finer relaxation by at most 6%. Cells 1.5 times as wide moved it by at most 3% for four rough faces and by +13% for an oxidised one, and raised four lone adsorbates' cross-sections by 0 to 23%. A smearing of 0.2 eV can itself change a face's reflections. Quantum wave packets, in tight-binding models fitted to DFT, were run on wide unrelaxed films 4 to 10 nm thick, with a lifetime of 15 fs. Their rise over the bulk's resistivity was the following multiple of this model's for the same finite film: 1.07 to 1.4 for rough Cu(111) and Cu(100), 1.4 to 1.6 for rough Rh(111), 1.6 to 2.4 for rough Mo(100), 0.8 to 0.9 for flat Cu(111), 1.2 to 1.3 for flat Rh(111), and 1.6 to 1.9 for flat Mo(100). On flat Cu(100) they gave a rise of 2 to 4%, where this model gives under 0.5%."], "members": [{"member": "Ru(0001)", "note": "The two samples have the same energy within 5 meV, and are probably one ordered structure, so their mean isn't one over disorder.", "r²SCAN": 0.412, "PBEsol": 0.41, "LAK": 0.414}, {"member": "Ru(10-10), ending in Ru that lies 0.78 Å above the next layer", "note": "Its two samples' drift_lost differs by 0.13.", "r²SCAN": 0.721, "PBEsol": 0.709, "LAK": 0.73}, {"member": "Ru(11-20)", "note": "The two samples have the same energy within 5 meV, and are probably one ordered structure, so their mean isn't one over disorder.", "r²SCAN": 0.778, "PBEsol": 0.774, "LAK": 0.782}], "agreement": {"margin": 0.02, "all methods": {"on_each_member's_sign": {"agree": 3, "disagree": 0}, "on_each_pair's_order": {"agree": 3, "disagree": 0}}, "PBEsol against r²SCAN": {"on_each_member's_sign": {"agree": 3, "disagree": 0}, "on_each_pair's_order": {"agree": 3, "disagree": 0}, "mean_difference": -0.006, "mean_absolute_difference_as_percent_of_the_mean_size": 0.9, "mean_absolute_difference_in_changes_between_members_as_percent_of_their_mean_size": 2.7}, "LAK against r²SCAN": {"on_each_member's_sign": {"agree": 3, "disagree": 0}, "on_each_pair's_order": {"agree": 3, "disagree": 0}, "mean_difference": 0.005, "mean_absolute_difference_as_percent_of_the_mean_size": 0.8, "mean_absolute_difference_in_changes_between_members_as_percent_of_their_mean_size": 1.9}}}, {"quantity": "one face's added resistivity times the film's thickness, in µΩ cm nm", "methods_and_checks": ["Plane-wave PAW DFT in the DFT code gave the probabilities with which the face reflects each Bloch state at the Fermi level of a half-infinite crystal into each other one. Boltzmann's equation then gave what that costs a current along the face, with the crystal's own band velocities and one mean free path for all states. Nothing is fitted. Structures were relaxed in r²SCAN (with rVV10 under a sheet), in cells about 1 nm wide, but for steps and ordered layers. A learned potential first relaxed any defects and roughness, and annealed or melted any cover that was laid at random, which may have ordered. All methods share those structures. Faces and their endings were chosen by their geometry, and not by their energies. drift_lost is 0 for a face that keeps every electron's velocity along it, and 1 for a diffuse one, and it passes 1 where electrons are turned back. One minus it is the specularity that gives a thick film the same resistivity under Fuchs' boundary condition on this crystal's own Fermi surface. That isn't the one that the free-electron formula would fit, nor the share that keeps its wavevector. The added resistivity times the thickness is for one such face on a film that is much thicker than the mean free path, and doesn't depend on that path. Both are means over the current's directions in the face, unless one is named. A point defect's cross-section is the rise in drift_lost over the flat bare face's, times the area for each defect. The atoms are frozen. Left out are roughness on scales beyond the cell, any conduction by surface states or by a covering layer itself, collisions while an electron lingers at the face, and a thin film's own quantised bands. This method missed its lab check. The main method differed from 14 measured rises in resistivity of thin single-crystal films, of 6 elemental metals, by a factor of 1.8 on average (all too low), with a guessed roughness or cover and the other face diffuse. In the one magnet it was over fourfold too low. It differed from 12 measured effects of covering or roughening a face by a factor of 2.0 on average, and on differences between one metal's covers did hardly better than predicting none. Nearly all of those measurements are from one laboratory. No compound has a firm check. Earlier calculations of scattering at faces missed too. For adsorbates in eight small cells, a cutoff of 570 eV, a thicker slab and a denser self-consistent mesh each moved drift_lost by at most 1.5%, four times the summed k-points by at most 3% (but one bare face's by 7%), and a deeper and finer relaxation by at most 6%. Cells 1.5 times as wide moved it by at most 3% for four rough faces and by +13% for an oxidised one, and raised four lone adsorbates' cross-sections by 0 to 23%. A smearing of 0.2 eV can itself change a face's reflections. Quantum wave packets, in tight-binding models fitted to DFT, were run on wide unrelaxed films 4 to 10 nm thick, with a lifetime of 15 fs. Their rise over the bulk's resistivity was the following multiple of this model's for the same finite film: 1.07 to 1.4 for rough Cu(111) and Cu(100), 1.4 to 1.6 for rough Rh(111), 1.6 to 2.4 for rough Mo(100), 0.8 to 0.9 for flat Cu(111), 1.2 to 1.3 for flat Rh(111), and 1.6 to 1.9 for flat Mo(100). On flat Cu(100) they gave a rise of 2 to 4%, where this model gives under 0.5%."], "members": [{"member": "Ru(0001)", "note": "The two samples have the same energy within 5 meV, and are probably one ordered structure, so their mean isn't one over disorder.", "r²SCAN": 2.95, "PBEsol": 2.95, "LAK": 2.97}, {"member": "Ru(10-10), ending in Ru that lies 0.78 Å above the next layer", "note": "Its two samples' drift_lost differs by 0.13.", "r²SCAN": 4.87, "PBEsol": 4.81, "LAK": 4.93}, {"member": "Ru(11-20)", "note": "The two samples have the same energy within 5 meV, and are probably one ordered structure, so their mean isn't one over disorder.", "r²SCAN": 5.99, "PBEsol": 5.99, "LAK": 6.0}], "agreement": {"margin": 0.3, "all methods": {"on_each_member's_sign": {"agree": 3, "disagree": 0}, "on_each_pair's_order": {"agree": 3, "disagree": 0}}, "PBEsol against r²SCAN": {"on_each_member's_sign": {"agree": 3, "disagree": 0}, "on_each_pair's_order": {"agree": 3, "disagree": 0}, "mean_difference": -0.02, "mean_absolute_difference_as_percent_of_the_mean_size": 0.4, "mean_absolute_difference_in_changes_between_members_as_percent_of_their_mean_size": 2.0}, "LAK against r²SCAN": {"on_each_member's_sign": {"agree": 3, "disagree": 0}, "on_each_pair's_order": {"agree": 3, "disagree": 0}, "mean_difference": 0.03, "mean_absolute_difference_as_percent_of_the_mean_size": 0.7, "mean_absolute_difference_in_changes_between_members_as_percent_of_their_mean_size": 1.6}}}]}